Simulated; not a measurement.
{"formula": "Mg2SnSiP4", "space_group": "I-4", "property": "point defect", "of": {"defect": "P vacancy"}, "method": {"name": "r²SCAN supercell at one k-point, searched from several starting structures in PBEsol, corrected for its size, and set against HSE06's band edges", "program": "VASP 6.6.1, with our DFT code for the band edges and the permittivity, and pydefect 0.10.1 for the correction", "known_error": "Seven anion vacancies' levels were 0.6 eV from measured ones on average; formation energies were 0.5 eV off for Schottky and Frenkel pairs, nearly all in halides, and a like calculation of neutral oxygen vacancies was 0.8 eV off."}, "notes": ["Charges from +3 to −3 were calculated, in a supercell of 48 atoms whose images lie 10.7 Å apart. There, at one mean-value k-point, away from Γ, VASP relaxed 19 defect structures with PBEsol, and then, with r²SCAN, the best at each charge that the defect held. A relaxation stops, often at its first step in the second functional, once it is predicted to gain under 4 meV more in the first or 8 meV in the second, and that gain is counted. One that runs out of steps may have up to 50 meV left. The size correction (after Kumagai and Oba) uses a static permittivity of 10.3 to 10.9 by axis.", "The remaining notes are on the crystal's structure and ground state.", "The gap in r²SCAN is typically 20 to 30% too narrow, by our tests."], "caution": "Some of these results are doubtful; see the notes after them.", "values": {"host_band_gap_eV": 2.34, "stable_charges": [3, 2, 1, 0, -1], "transition_levels": [{"charges": "+3/+2", "above_valence_band_eV": 0.07, "below_conduction_band_eV": 2.27}, {"charges": "+2/+1", "above_valence_band_eV": 0.13, "below_conduction_band_eV": 2.21}, {"charges": "+1/0", "above_valence_band_eV": 1.21, "below_conduction_band_eV": 1.13}, {"charges": "0/-1", "above_valence_band_eV": 1.6, "below_conduction_band_eV": 0.74}], "formation_energy_with_fermi_level_at_valence_band_top_eV": {"+3": 0.95, "+2": 1.03, "+1": 1.16, "0": 2.37, "-1": 3.98, "-2": 6.66, "-3": 9.6}, "formation_energy_with_fermi_level_in_mid_gap_eV": 2.33, "growth_for_these_energies": {"favours_the_defect": "most", "chemical_potentials_from_elements_at_0_K_eV": {"P": -0.22}, "in_equilibrium_with": ["elemental Sn", "solid MgSiP₂ from the Materials Project", "solid Mg₃P₂ from the Materials Project"]}, "opposite_growth": {"chemical_potentials_from_elements_at_0_K_eV": {"P": -0.17}, "in_equilibrium_with": ["elemental Sn", "solid MgSiP₂ from the Materials Project", "solid MgP₄ from the Materials Project"], "adds_to_formation_energy_eV": 0.05}, "unpaired_electrons": {"+3": 0, "+2": 1, "+1": 0, "0": 1, "-1": 0}, "capture_of_a_carrier": {"charge_before": 0, "captures": "hole", "zero_phonon_line_eV": 1.21, "relaxation_energy_eV": 0.33, "mean_phonon_energy_meV": 28, "huang_rhys_factor": 12.1, "classical_barrier_to_nonradiative_capture_eV": 0.58, "emission_peak_if_radiative_eV": 0.88, "emission_width_at_300_K_eV": 0.32}}, "structure": {"cell": {"a": 5.8, "c": 10.888}, "sites": [["Mg", "2a", 0, 0, 0], ["Mg", "2c", 0, 0.5, 0.25], ["Sn", "2b", 0, 0, 0.5], ["Si", "2d", 0, 0.5, 0.75], ["P", "8g", 0.2287, 0.273, 0.8661]], "relaxed_in": "r²SCAN", "starting_structure": "a calculated one from the Open Quantum Materials Database"}, "ground_state": {"method": "r²SCAN", "program": "our DFT code", "energy_above_hull_meV_per_atom": 4, "magnetic_order": "none"}, "notes_on_the_results": {"notes": ["Aligned by the mean electrostatic potential, HSE06's valence-band top lies 0.29 eV below r²SCAN's, and its conduction-band bottom 0.08 eV above r²SCAN's, whose gap is 1.97 eV with the supercell's settings. These values leave out spin–orbit coupling, which hardly changes the ground state's gap. Unless it is said below, a deep level stays put while those edges move, so its depth changes by that edge's shift.", "At a charge of +3, its nearest Si (at first 2.26 Å away) moves about 0.6 Å outwards, its nearest Sn (at first 2.52 Å away) moves about 0.55 Å outwards, and its 2 nearest Mg (at first 2.53 to 2.57 Å away) move about 0.4 Å outwards. At a charge of +2, with one unpaired electron and 47% of the atoms' spin on one Sn, its nearest Si (at first 2.26 Å away) moves about 0.6 Å outwards, its nearest Sn (at first 2.52 Å away) moves by under 0.05 Å on average, and its 2 nearest Mg (at first 2.53 to 2.57 Å away) move about 0.3 Å outwards. At a charge of +1, its nearest Si (at first 2.26 Å away) moves about 0.55 Å outwards, its nearest Sn (at first 2.52 Å away) moves about 0.4 Å inwards, and its 2 nearest Mg (at first 2.53 to 2.57 Å away) move about 0.05 Å outwards. At a charge of 0, with one unpaired electron and 41% of the atoms' spin on one Si, its nearest Si (at first 2.26 Å away) moves about 0.15 Å outwards, its nearest Sn (at first 2.52 Å away) moves about 0.35 Å inwards, and its 2 nearest Mg (at first 2.53 to 2.57 Å away) move by up to 0.1 Å outwards and 0.1 Å inwards. At a charge of −1, its nearest Si (at first 2.26 Å away) moves about 0.15 Å inwards, its nearest Sn (at first 2.52 Å away) moves about 0.25 Å inwards, and its 2 nearest Mg (at first 2.53 to 2.57 Å away) move by 0.1 to 0.4 Å inwards.", "These energies put the crystal 4 meV per atom above its competing phases of other formulas, which is within the functional's error, so it is taken as level with them, which narrows the chemical potentials' range or fixes them.", "At a charge of 0 the defect can capture a hole from the valence-band top, which frees 1.21 eV. The atoms then move, by 2.7 amu^½ Å in mass-weighted distance, and give 0.33 eV to phonons, so the emission peaks at 0.88 eV. Of that relaxation, 0.06 eV is the correction for the cell's size, mostly for the ions' polarisation beyond it. The motion and its forces are only those within the cell. By the forces that set off that motion, the phonons' mean energy is 28 meV, and so the Huang–Rhys factor is 12. That makes the band 0.23 eV wide at half its height in the cold, and 0.32 eV at 300 K. The two states' parabolas cross 0.58 eV up, which is the classical barrier to capture without light. Any error in HSE06's gap passes into these energies. Stiff modes rule the phonons' mean energy, so the Huang–Rhys factor is a lower bound. In our tests in GaN, this method's emission peaks were 0.15 to 0.9 eV too low.", "That near the valence-band top, and at so high a charge, (+3/+2) and (+2/+1) may not lie in the gap at all, given the error of the correction for the cell's size.", "At a charge of −2 and −3, where it isn't stable, the last carriers may be the band's own, which only so small a cell holds near the defect. The size correction reaches 1.8 eV, so the energy at a charge of −3 is less sure. The level (+3/+2) lies inside r²SCAN's own valence band, and would leave the gap if it moved with that edge to HSE06's. The level (+2/+1) lies inside r²SCAN's own valence band, and would leave the gap if it moved with that edge to HSE06's. The charge +2 is stable by only 0.03 eV, which is within this method's error, so it may not be stable at all."]}, "run_times": {"this_property": ["Our DFT code, r²SCAN single point (8 atoms, 4×4×4 k-mesh): 6 s on 4 vCPUs (AMD EPYC).", "Our DFT code, HSE06 single point with band energies (8 atoms, 4×4×4 k-mesh, bands at 2 k-points): 41 s on 16 vCPUs (AMD EPYC).", "Our DFT code, r²SCAN single point with band energies (8 atoms, 5×5×5 k-mesh, bands at 4 k-points): 9 s on 4 vCPUs (AMD EPYC).", "Our DFT code, r²SCAN DFPT Γ-point phonons, permittivity and Born charges with their ground state (8 atoms, 75 k-points, further k-points of its own for the field's response): 23 s on 16 vCPUs (AMD EPYC).", "pydefect, finite-size charge corrections, 24 runs: 2 s each on 4 vCPUs (AMD EPYC), summing to 48 s.", "Its runs, timed or not, include those on the perfect crystal, and any on an element, but not those behind its hull of competing phases."]}}